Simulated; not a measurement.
{"formula": "Be(OH)2", "space_group": "P2_12_12_1", "property": "electric field gradients and quadrupole couplings", "method": {"name": "r²SCAN", "program": "dft", "known_error": "In our tests on 74 crystals, 83 quadrupole couplings of various elements lay typically 10% from the measured ones, and within 25% four times in five, though small ones can be far off."}, "notes": ["The gradients are for atoms at rest. Vzz is the tensor's principal value of largest size. A coupling is the size of eQVzz/h, for the isotope's tabulated quadrupole moment Q (Stone, IAEA, INDC(NDS)-0833, 2021). A site's number counts its element's sites in the structure's order.", "Our tests had no ²H. Where water or a CH₃, NH₃ or NH₄ group turns, a measured coupling is an average, and can be far smaller.", "The remaining notes are on the crystal's structure and ground state.", "The gap in r²SCAN is typically 20 to 30% too narrow, by our tests."], "structure": {"cell": {"a": 4.506, "b": 4.632, "c": 6.964}, "sites": [["Be", "4a", 0.0373, 0.1992, 0.1265], ["O", "4a", 0.1573, 0.9059, 0.2274], ["O", "4a", 0.1811, 0.6099, 0.5513], ["H", "4a", 0.1443, 0.0781, 0.7822], ["H", "4a", 0.2277, 0.4067, 0.5701]], "relaxed_in": "r²SCAN", "starting_structure": "a measured one from the Crystallography Open Database"}, "values": {"sites": {"Be": {"Vzz_1e21_V_per_m2": 0.07, "asymmetry": 0.55, "isotope": "9Be", "quadrupole_coupling_size_MHz": 0.089, "highest_NQR_line_MHz": 0.047}, "O1": {"Vzz_1e21_V_per_m2": 10.6, "asymmetry": 0.45, "Vzz_axis": "towards a neighbouring H", "isotope": "17O", "quadrupole_coupling_size_MHz": 6.58, "highest_NQR_line_MHz": 1.9}, "O2": {"Vzz_1e21_V_per_m2": 10.8, "asymmetry": 0.45, "Vzz_axis": "towards a neighbouring H", "isotope": "17O", "quadrupole_coupling_size_MHz": 6.7, "highest_NQR_line_MHz": 1.94}, "H1": {"Vzz_1e21_V_per_m2": 3.67, "asymmetry": 0.05, "isotope": "2H", "quadrupole_coupling_size_MHz": 0.254, "highest_NQR_line_MHz": 0.194}, "H2": {"Vzz_1e21_V_per_m2": 3.74, "asymmetry": 0.05, "isotope": "2H", "quadrupole_coupling_size_MHz": 0.259, "highest_NQR_line_MHz": 0.198}}}, "ground_state": {"method": "r²SCAN", "program": "dft", "energy_above_hull_meV_per_atom": 0, "magnetic_order": "none"}, "notes_on_the_results": {"notes": ["By Löwdin's projections, O1's p orbital along the axis of Vzz holds 1.50 electrons, and the two across it 1.77 each on average; O2's p orbital along the axis of Vzz holds 1.50 electrons, and the two across it 1.77 each on average. These counts move charge from anions to cations, so they compare only between sites with like neighbours, and to about 0.03 electron. In our tests such counts followed large changes of a gradient, but not always those of about 10%."]}, "run_times": {"this_property": ["r²SCAN single point with electric field gradients (20 atoms, 240 k-points): 12 s on 4 vCPUs (AMD EPYC).", "r²SCAN single point (20 atoms, 240 k-points): 17 s on 4 vCPUs (AMD EPYC).", "Together these used 1.9 vCPU-minutes."]}}